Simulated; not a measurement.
{"fragment": "Mo", "formula": "Mo", "covered_by": "O*, 12 in the cell, or 10.7 a nm²", "face": "Mo(110)", "about": "Part of a network of reactions for the thermal atomic layer deposition of Mo on itself. The slab was cut from the crystal at rev-vdW-DF2's lattice (a = 3.149 Å), and is 6.7 Å thick, with its lowest 50% of atoms held. In rev-vdW-DF2's tests of this slab with Cl, CO and an adatom, a finer k-mesh than the energies' moved an energy of adsorption by up to 0.03 eV (1.5%), a wider cell (where the site was the same) by 0.02 eV (0.8%), and more held layers by 0.02 eV (0.9%), where the percentages are of those energies' mean size. ", "method": "Plane-wave PAW DFT in our DFT code. rev-vdW-DF2 made the structures and vibrations, from starts that learned potentials proposed, and r²SCAN+rVV10, optB88-vdW and RPBE are single points on those structures. optB88-vdW is close kin to rev-vdW-DF2, so their agreement shows little. RPBE has no dispersion, so it binds large fragments too weakly, to the slab and to each other. A star marks what is adsorbed. Energies are electronic, with no zero-point energy unless they say so. PET-MAD ran with D3 dispersion. The slab is Mo64, with its lowest 32 atoms held, in a cell of 1.12 nm² by 22.5 Å, with a dipole correction. Its k-mesh is 2×2 shifted for structures and 3×3 for energies, which are extrapolated from a Gaussian smearing of 0.2 eV. Each energy had a search for lower electronic states. rev-vdW-DF2's also tested for a magnet, and the other methods have spin only where it found one. In a bond or a structure the slab's atoms are marked (s) and the layer's (l), and z is from the slab's highest atom under the layer alone. Atoms count as bonded within 1.22 times the sum of their covalent radii plus 0.1 Å, and hollows of different stacking aren't told apart. Wavenumbers are with the slab held still, so by the reduced mass the stretch of a bond to one of its atoms is too low, by up to about half where that atom is much the lighter. The layer is held still too, so the stretch of a heavy atom's bond to one of its light atoms can be several times too low. The layer's copies are spectators, and whatever the equation names is added to them. Every structure has that same count, which stay whole on the slab but are arranged anew, and its energy is taken against the layer alone, as its own search arranged it, which needn't be the lowest way. What is added can squeeze the spectators into the rest of a small cell, which can cost more than on a wide face at this coverage. Only a metal atom that is added, bare or in a complex, may bond to spectators, and not if one of its ligands is their like. Any other bond to one counts as another species, and so as another step. Whether such a layer would form, or last at a process's temperature, isn't tested here.", "the_layer_alone_in_rev-vdW-DF2": {"copies_by_their_bonds": {"O to 3 Mo": 11, "O to 4 Mo": 1}}, "known_errors": ["Against 9 binding energies of H, O and small molecules on Ru, Rh and Ir, derived from measurements, the mean absolute error was 0.33 eV (29% of the mean size) in rev-vdW-DF2, 0.49 (43%) in r²SCAN+rVV10, 0.33 (29%) in optB88-vdW and 0.29 (25%) in RPBE. In rev-vdW-DF2, all of them were too strong. RPBE's error is mostly that of NH₃ and two alkanes, which it binds too weakly or not at all. In rev-vdW-DF2, 7 differences between them of over 0.2 eV (0.61 on average) were 25% off, and 100% had the right sign. So rev-vdW-DF2 missed our pass mark (0.2 eV and 25%, with differences under 50% off and 85% right in sign). Trends between faces are barely tested. No measured case had a halogen, a precursor or a large ligand, or was on Mo or a compound.", "That check is of clean faces. Among spectators only two values were checked, water's binding among O on Ru and CO's barrier to burning among O on Rh (with 0.44 of a layer, against the measured 0.5), and the mean absolute error was 0.18 eV (20% of the mean size) in rev-vdW-DF2, 0.33 (37%) in r²SCAN+rVV10, 0.18 (21%) in optB88-vdW and 0.27 (30%) in RPBE. These are too few for a pass.", "A lower arrangement may exist. A fragment that is no step's reactant has seldom had such a start.", "Of 161 random states and tops on covered faces, a search twice as long from another seed found one lower by over 0.1 eV for 29 (18%), by 1.12 eV at most, and only a higher one for 25. It found one for 1 of the 2 that had none.", "In 14 random cases with no spin in the narrower cells, VASP's r²SCAN+rVV10 gave the saddles' heights over their two ends within 0.008 eV of this program's on average (1.0% of their mean size), and 0.04 eV at worst."], "search": "The learned potential PET-MAD relaxed 72 starts, and then 32 changes to the lowest. Another learned potential relaxed the lowest again. DFT relaxed 5 of the proposed structures.", "reaction": "Mo(solid) → Mo*", "its_energy_eV": {"covered": {"rev-vdW-DF2": 1.75, "r²SCAN+rVV10": 1.89, "optB88-vdW": 1.69, "RPBE": 1.68, "range": "0.21 eV, 12% of their mean size (0.20 eV without RPBE)", "signs": "agree"}, "clean": {"rev-vdW-DF2": 1.12, "r²SCAN+rVV10": 1.18, "optB88-vdW": 1.03, "RPBE": 0.99}}, "rise_from_the_clean_face_eV": {"rev-vdW-DF2": 0.63, "r²SCAN+rVV10": 0.71, "optB88-vdW": 0.67, "RPBE": 0.69, "range": "0.08 eV, 12% of their mean size (0.08 eV without RPBE)", "signs": "agree"}, "in_rev-vdW-DF2": {"bonded": "Mo to 4 Mo; Mo to a spectator's O (×2)", "bonded_on_the_clean_face": "Mo to 4 Mo", "bonds_to_the_slab_Å": {"Mo1–Mo(s)": [2.33, 2.5, 2.71, 3.14]}, "bader_charge_e": 0.69, "work_function_eV": {"the_layer_alone": 5.94, "with_it": 5.48}, "wavenumbers_cm-1": "152 206 248", "to_the_nearest_spectators_Å": ["Mo1–O(l) 1.95", "Mo1–O(l) 2.50", "Mo1–O(l) 3.26"], "structure_Å": "Mo1 0.00 0.00 1.63; Mo(s) -1.10 1.49 -0.06; Mo(s) -0.31 -1.19 -0.36; Mo(s) 1.54 1.45 -0.07; Mo(s) 2.40 -1.06 -0.09; O(l) 1.94 0.10 1.56; O(l) -2.42 0.47 1.22; O(l) -0.81 3.12 1.13"}, "run_times": ["a search for a fragment's layers with the learned potential PET-MAD (89 atoms): 1,288 s on 16 vCPUs (AMD EPYC).", "anneals by molecular dynamics, and relaxations with a learned potential, and not DFT (76 atoms): 125 s on one shared H100.", "relaxations with a learned potential, and not DFT, 2 runs (76 to 77 atoms): 2 s each on one shared H100.", "rev-vdW-DF2 relaxation of a slab in our DFT code, 10 runs (76 to 77 atoms): 40 to 427 s each on 16 vCPUs (AMD EPYC, Intel Xeon).", "rev-vdW-DF2 single point on a slab in our DFT code, with a search for lower electronic states, 3 runs (76 to 77 atoms): 17 to 357 s each on 16 vCPUs (AMD EPYC).", "a search for a fragment's poses with the learned potential PET-MAD (65 atoms): 32 s on 16 vCPUs (AMD EPYC).", "a search for a fragment's poses among spectators with the learned potential PET-MAD (77 atoms): 249 s on 16 vCPUs (AMD EPYC).", "r²SCAN+rVV10 single point on a slab in our DFT code, with a search for lower electronic states, 2 runs (76 to 77 atoms): 117 to 155 s each on 16 vCPUs (AMD EPYC).", "optB88-vdW single point on a slab in our DFT code, with a search for lower electronic states, 2 runs (76 to 77 atoms): 35 to 99 s each on 16 vCPUs (AMD EPYC, Intel Xeon).", "RPBE single point on a slab in our DFT code, with a search for lower electronic states, 2 runs (76 to 77 atoms): 31 to 111 s each on 16 vCPUs (AMD EPYC, Intel Xeon).", "rev-vdW-DF2 force constants of an adsorbate by finite differences in our DFT code (77 atoms): 125 s on 16 vCPUs (AMD EPYC)."]}